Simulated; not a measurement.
{"formula": "Zr4IrCu3", "space_group": "R-3m", "property": "Bader charges", "method": {"name": "r²SCAN, with Bader's analysis of the density", "program": "our DFT code", "known_error": "In our tests on over 100 crystals, our DFT code's and VASP's mean charges of an element differed by 0.01 e in the median, and by about 0.3 e at most, in perchlorates, where our DFT code's match a calculation with all the electrons."}, "notes": ["Sites are numbered by element in the order of the structure's list, and are given only where an element's atoms differ by 0.05 e or more.", "A Bader charge is not an oxidation state: in a salt it's usually smaller, and in an alloy it also counts how the atoms share the space.", "Our own script averages the atoms' charges, and gives any maximum of the density on a bond between two like atoms of a non-metal or metalloid to those atoms.", "Electrons between the atoms, as in an electride, count as an atom's unless the density has a maximum there.", "The values leave out spin–orbit coupling."], "values": {"mean_charges_e": {"Zr": 1.41, "Ir": -2.4, "Cu": -1.08}, "charges_of_unlike_sites_e": {"Zr1": 1.37, "Zr2": 1.45, "Cu1": -1.14, "Cu2": -1.05}, "mean_basin_volumes_Å3": {"Zr": 14.7, "Ir": 26.7, "Cu": 18.0}}, "structure": {"cell": {"a": 4.609, "c": 22.774}, "sites": [["Zr", "6c", 0, 0, 0.1235], ["Zr", "6c", 0, 0, 0.3741], ["Ir", "3a", 0, 0, 0], ["Cu", "3b", 0, 0, 0.5], ["Cu", "6c", 0, 0, 0.2433]], "relaxed_in": "r²SCAN", "starting_structure": "a calculated one from the Alexandria database"}, "ground_state": {"method": "r²SCAN", "program": "our DFT code", "energy_above_hull_meV_per_atom": 45, "magnetic_order": "none"}, "run_times": {"this_property": ["Our DFT code, r²SCAN single point with Bader charges (8 atoms, 784 k-points): 31 s on 4 vCPUs (AMD EPYC)."]}}